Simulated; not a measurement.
{"formula": "CrGeMoO6", "space_group": "P4_2nm", "property": "infrared spectrum", "method": {"name": "r²SCAN+U (U = 1 eV on Cr and 2.7 eV on Mo), from the harmonic vibrations at Γ and the Born charges, with those charges from Berry phases, and with the electronic permittivity in HSE06", "program": "dft", "known_error": "In our tests of r²SCAN on 200 measured infrared and Raman lines of 41 crystals, half of the frequencies were within 1.6% and nine in ten within 7%, soft ones worst, but no intensity was compared with a measurement; none of those tests was on a magnet."}, "notes": ["In our tests HSE06's electronic permittivity was 5% below the measured one in MnO, and 7 to 25% below PBEsol+U's in four oxides.", "By symmetry, the optical modes are 3B1 + 9B2, seen in Raman spectra alone; 8A1 + 14E, seen in both Raman and infrared spectra; and 3A2, seen in neither.", "Only a few kinds of bond are examined in naming a mode's motion, so it may also stretch others.", "The lines are at their harmonic, transverse frequencies. Stability away from Γ wasn't calculated. Intensities are areas, averaged over directions and for a mole of the formula as it's written. A relative one has the largest as 100, and is null where symmetry forbids the line. Brackets give the direction of the field that is absorbed. Only the main shares of the kinetic energy are given.", "The remaining notes are on the crystal's structure and ground state.", "The gap in r²SCAN+U may be too narrow, but a U on Mo or W can also open a gap in a crystal that is really a metal.", "r²SCAN+U can choose the wrong magnetic order, or give one to a crystal that really has none."], "values": {"infrared_active_lines": 22, "strongest_line_cm-1": 449, "its_intensity_km_per_mol": 3209, "total_intensity_km_per_mol": 11497, "highest_polar_longitudinal_frequency_cm-1": 807, "lines": [{"frequency_cm-1": 129, "symmetry": "E (⊥ c)", "relative_intensity": 2, "raman_active": true, "kinetic_energy": "Mo 53%, Ge 40%"}, {"frequency_cm-1": 161, "symmetry": "B1", "relative_intensity": null, "raman_active": true, "kinetic_energy": "O 100%"}, {"frequency_cm-1": 188, "symmetry": "E (⊥ c)", "relative_intensity": 0, "raman_active": true, "kinetic_energy": "Cr 45%, Ge 22%, O 17%"}, {"frequency_cm-1": 200, "symmetry": "B2", "relative_intensity": null, "raman_active": true, "kinetic_energy": "Mo 41%, Ge 36%, Cr 15%"}, {"frequency_cm-1": 246, "symmetry": "A2", "relative_intensity": null, "raman_active": false, "kinetic_energy": "O 100%"}, {"frequency_cm-1": 274, "symmetry": "E (⊥ c)", "relative_intensity": 41, "raman_active": true, "kinetic_energy": "O 47%, Ge 46%"}, {"frequency_cm-1": 280, "symmetry": "E (⊥ c)", "relative_intensity": 17, "raman_active": true, "kinetic_energy": "Mo 64%, O 16%"}, {"frequency_cm-1": 289, "symmetry": "A2", "relative_intensity": null, "raman_active": false, "kinetic_energy": "O 100%"}, {"frequency_cm-1": 291, "symmetry": "B2", "relative_intensity": null, "raman_active": true, "kinetic_energy": "Mo 41%, O 23%, Ge 21%"}, {"frequency_cm-1": 313, "symmetry": "E (⊥ c)", "relative_intensity": 2, "raman_active": true, "kinetic_energy": "O 56%, Ge 21%, Cr 20%"}, {"frequency_cm-1": 319, "symmetry": "B2", "relative_intensity": null, "raman_active": true, "kinetic_energy": "Cr 51%, Ge 28%, O 21%"}, {"frequency_cm-1": 341, "symmetry": "E (⊥ c)", "relative_intensity": 20, "raman_active": true, "kinetic_energy": "O 85%"}, {"frequency_cm-1": 341, "symmetry": "A1 (∥ c)", "relative_intensity": 1, "raman_active": true, "kinetic_energy": "Ge 69%, Mo 23%"}, {"frequency_cm-1": 350, "symmetry": "A1 (∥ c)", "relative_intensity": 6, "raman_active": true, "kinetic_energy": "Cr 54%, Mo 38%"}, {"frequency_cm-1": 352, "symmetry": "E (⊥ c)", "relative_intensity": 13, "raman_active": true, "kinetic_energy": "O 51%, Cr 34%"}, {"frequency_cm-1": 366, "symmetry": "E (⊥ c)", "relative_intensity": 16, "raman_active": true, "kinetic_energy": "Cr 48%, O 21%, Ge 19%"}, {"frequency_cm-1": 386, "symmetry": "B1", "relative_intensity": null, "raman_active": true, "kinetic_energy": "O 100%"}, {"frequency_cm-1": 420, "symmetry": "B1", "relative_intensity": null, "raman_active": true, "kinetic_energy": "O 100%"}, {"frequency_cm-1": 449, "symmetry": "A1 (∥ c)", "relative_intensity": 100, "raman_active": true, "kinetic_energy": "O 67%, Cr 22%"}, {"frequency_cm-1": 452, "symmetry": "A2", "relative_intensity": null, "raman_active": false, "kinetic_energy": "O 100%"}, {"frequency_cm-1": 482, "symmetry": "E (⊥ c)", "relative_intensity": 0, "raman_active": true, "kinetic_energy": "O 99%", "motion": "stretches Ge–O"}, {"frequency_cm-1": 503, "symmetry": "E (⊥ c)", "relative_intensity": 13, "raman_active": true, "kinetic_energy": "O 92%", "motion": "stretches Mo–O"}, {"frequency_cm-1": 528, "symmetry": "E (⊥ c)", "relative_intensity": 6, "raman_active": true, "kinetic_energy": "O 95%", "motion": "stretches Ge–O"}, {"frequency_cm-1": 529, "symmetry": "B2", "relative_intensity": null, "raman_active": true, "kinetic_energy": "O 90%"}, {"frequency_cm-1": 536, "symmetry": "A1 (∥ c)", "relative_intensity": 10, "raman_active": true, "kinetic_energy": "O 98%", "motion": "stretches Ge–O and Mo–O"}, {"frequency_cm-1": 543, "symmetry": "E (⊥ c)", "relative_intensity": 34, "raman_active": true, "kinetic_energy": "O 97%", "motion": "stretches Mo–O"}, {"frequency_cm-1": 567, "symmetry": "B2", "relative_intensity": null, "raman_active": true, "kinetic_energy": "O 98%", "motion": "stretches Ge–O"}, {"frequency_cm-1": 596, "symmetry": "A1 (∥ c)", "relative_intensity": 4, "raman_active": true, "kinetic_energy": "O 98%"}, {"frequency_cm-1": 604, "symmetry": "E (⊥ c)", "relative_intensity": 47, "raman_active": true, "kinetic_energy": "O 91%", "motion": "stretches Mo–O"}, {"frequency_cm-1": 649, "symmetry": "A1 (∥ c)", "relative_intensity": 0, "raman_active": true, "kinetic_energy": "O 99%", "motion": "stretches Mo–O"}, {"frequency_cm-1": 653, "symmetry": "E (⊥ c)", "relative_intensity": 23, "raman_active": true, "kinetic_energy": "O 95%", "motion": "stretches Ge–O and Mo–O"}, {"frequency_cm-1": 685, "symmetry": "B2", "relative_intensity": null, "raman_active": true, "kinetic_energy": "O 92%", "motion": "stretches Mo–O and Ge–O"}, {"frequency_cm-1": 689, "symmetry": "B2", "relative_intensity": null, "raman_active": true, "kinetic_energy": "O 80%"}, {"frequency_cm-1": 734, "symmetry": "B2", "relative_intensity": null, "raman_active": true, "kinetic_energy": "O 89%", "motion": "stretches Mo–O"}, {"frequency_cm-1": 737, "symmetry": "A1 (∥ c)", "relative_intensity": 0, "raman_active": true, "kinetic_energy": "O 99%", "motion": "stretches Ge–O"}, {"frequency_cm-1": 786, "symmetry": "A1 (∥ c)", "relative_intensity": 0, "raman_active": true, "kinetic_energy": "O 100%", "motion": "stretches Mo–O"}, {"frequency_cm-1": 815, "symmetry": "B2", "relative_intensity": null, "raman_active": true, "kinetic_energy": "O 99%", "motion": "stretches Mo–O and Ge–O"}]}, "structure": {"cell": {"a": 4.508, "c": 8.976}, "sites": [["Cr", "2a", 0, 0, 0], ["Ge", "2a", 0, 0, 0.335], ["Mo", "2a", 0, 0, 0.668], ["O", "4c", 0.1919, 0.1919, 0.4967], ["O", "4c", 0.1952, 0.1952, 0.1745], ["O", "4c", 0.2041, 0.2041, 0.8355]], "relaxed_in": "r²SCAN+U (U = 1 eV on Cr and 2.7 eV on Mo)", "starting_structure": "a calculated one from the Alexandria database"}, "ground_state": {"method": "r²SCAN+U", "program": "dft", "energy_above_hull_meV_per_atom": 3, "magnetic_order": "antiferromagnetic"}, "notes_on_the_results": {"notes": ["The Born charges, as means over directions and each element's atoms, are 3.38 for Cr, 4.84 for Ge, 6.81 for Mo and −2.50 for O. A line's dipole needn't follow from the mean Born charges, since their principal values run from 5.03 to 8.14 for Mo and from −4.70 to −1.22 for O."]}, "run_times": {"this_property": ["r²SCAN+U finite-difference Γ-point phonons with their ground state (18 atoms, 128 k-points, spin-polarised): 11 min on 16 vCPUs (Intel Xeon).", "r²SCAN+U single point with Berry-phase polarisation, 22 runs (18 atoms, 320 k-points, spin-polarised): 11 to 59 s each on 16 vCPUs, summing to 12 min.", "HSE06 single point (18 atoms, 75 k-points, spin-polarised): 2.8 min on 16 vCPUs (AMD EPYC).", "HSE06 DFPT permittivity and Born charges with their ground state (18 atoms, 75 k-points, further k-points of its own for the field's response, spin-polarised): 8.7 min on 32 vCPUs (Intel Xeon).", "Together these used 12 vCPU-hours."]}}